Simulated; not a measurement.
{"formula": "LaCuO3", "space_group": "R-3c", "property": "lattice thermal conductivity", "of": {"temperature_K": 300}, "method": {"name": "the phonons' Boltzmann equation with three-phonon, four-phonon and isotope scattering but none by spins, and wave-like tunnelling between branches, on forces from r²SCAN", "program": "The DFT code, phono3py 4.13 and FourPhonon 1.3, with our own scripts for the force constants", "known_error": "In our test of r²SCAN near 300 K on 44 crystals that are bonded in three dimensions, it lay typically 13% above single crystals' measured values and 50% above polycrystals', and one in ten was off by a factor of 2. None of those was a metal or a magnet, or held hydrogen."}, "notes": ["The conductivity is a mean over directions, for the perfect lattice as it is at 0 K, whether or not that survives to this temperature.", "The force constants were fitted to the forces in 96 randomly displaced supercells, with Born charges found by perturbation theory with PBEsol+U, on the crystal as relaxed in that.", "The forces are those of its antiferromagnetic order at 0 K. Heat that the spins carry is left out, and so is their scattering of phonons. In our test at 300 K, MnF₂, MnO and MnTe, and NiO and Fe₂O₃ with a U, came out at 0.7 to 1.4 times their measured conductivities, but Cr₂O₃ at 3.4 times.", "The strongest bonds set the cubic forces' share, which says little of a loosely held atom.", "The carriers' medians are weighted by the heat that each mode carries, and that of the free path needn't be the product of the other two. These medians follow whichever modes still carry the heat, so more scattering can raise them.", "Branches are counted from the lowest at each wavevector.", "The phonons' mesh has 1,215 wavevectors, and a listed mode's share of the heat is that of all its equivalent wavevectors together. The modes nearest Γ also stand for the longer waves that the mesh misses, so their shares, and those of the lowest frequencies, depend on the mesh.", "Tunnelling between branches is in the conductivity, and is left out of the shares of the heat and of the medians. Tunnelling isn't calculated again for any figure in grains, with one isotope or without four-phonon scattering.", "The grains' walls are taken to scatter every phonon.", "The heat capacity and the diffusivity too are the vibrations' alone.", "Wavevectors q are in the reciprocal axes of the conventional cell.", "The remaining notes are on the crystal's structure and ground state.", "The measured crystal that matches it was made under high pressure, and may be only metastable at normal pressure.", "r²SCAN can choose the wrong magnetic order, or give one to a crystal that really has none."], "caution": "The crystal's structure or ground state is in some doubt; see the notes after the results.", "values": {"conductivity_W_per_m_K": 3.3, "conductivity_by_axis_W_per_m_K": {"a": 2.9, "b": 2.9, "c": 4.0}, "isotopically_pure_conductivity_W_per_m_K": 3.3, "conductivity_in_100_nm_grains_W_per_m_K": 3.0, "lattice_thermal_diffusivity_mm2_per_s": 1.1, "isochoric_heat_capacity_MJ_per_m3_K": 2.97, "heat_carriers": {"median_free_path_nm": 2.7, "median_speed_km_per_s": 2.6, "median_lifetime_ps": 1.4, "percent_of_heat_capacity_that_carries_half_the_heat": 7.3}, "frequency_below_which_heat_is_carried_cm-1": {"50%": 113, "90%": 476}, "percent_of_heat_by_frequency_cm-1": {"0 to 100": 46, "100 to 200": 16, "200 to 300": 16, "300 to 400": 6, "400 to 500": 8, "500 to 600": 7}, "percent_of_heat_by_branch": {"1": 17, "2": 19, "3": 12, "4": 3, "5": 2, "6": 1, "7 to 30": 46}, "modes_that_carry_the_most_heat": [{"branch": 3, "at": "q = (1/9, 0, 1/5)", "equivalent_wavevectors": 6, "frequency_cm-1": 57, "speed_km_per_s": 5.7, "lifetime_ps": 6.6, "percent_of_heat": 2.2}, {"branch": 1, "at": "q = (1/9, 0, 0)", "equivalent_wavevectors": 6, "frequency_cm-1": 22, "speed_km_per_s": 3.1, "lifetime_ps": 16, "percent_of_heat": 2.1}, {"branch": 1, "at": "q = (0, 1/9, 1/5)", "equivalent_wavevectors": 6, "frequency_cm-1": 30, "speed_km_per_s": 3.2, "lifetime_ps": 16, "percent_of_heat": 1.8}, {"branch": 3, "at": "q = (0, 0, 1/5)", "equivalent_wavevectors": 2, "frequency_cm-1": 32, "speed_km_per_s": 6.2, "lifetime_ps": 16, "percent_of_heat": 1.6}, {"branch": 2, "at": "q = (0, 1/9, 1/5)", "equivalent_wavevectors": 6, "frequency_cm-1": 31, "speed_km_per_s": 3.2, "lifetime_ps": 11, "percent_of_heat": 1.1}, {"branch": 2, "at": "q = (1/9, 0, 0)", "equivalent_wavevectors": 6, "frequency_cm-1": 26, "speed_km_per_s": 3.4, "lifetime_ps": 7.2, "percent_of_heat": 1.1}, {"branch": 3, "at": "q = (1/9, 0, 0)", "equivalent_wavevectors": 6, "frequency_cm-1": 44, "speed_km_per_s": 5.1, "lifetime_ps": 2.7, "percent_of_heat": 0.9}, {"branch": 3, "at": "q = (1/9, 0, 2/5)", "equivalent_wavevectors": 6, "frequency_cm-1": 77, "speed_km_per_s": 5.3, "lifetime_ps": 4.1, "percent_of_heat": 0.9}], "heat_capacity_weighted_anharmonic_linewidth_percent_of_frequency": 3.2, "cubic_forces_at_classical_thermal_displacements_percent_of_harmonic": 16, "four_phonon_percent_of_heat_carrying_phonons_scattering": 14, "tunnelling_percent_of_conductivity": 12}, "structure": {"cell": {"a": 5.495, "c": 13.177}, "sites": [["La", "6a", 0, 0, 0.25], ["Cu", "6b", 0, 0, 0], ["O", "18e", 0.4471, 0, 0.25]], "relaxed_in": "r²SCAN", "starting_structure": "a measured one from the Crystallography Open Database"}, "ground_state": {"method": "r²SCAN", "program": "dft", "energy_above_hull_meV_per_atom": 0, "magnetic_order": "antiferromagnetic"}, "notes_on_the_results": {"notes": ["The conductivity would be 17% higher without four-phonon scattering, and 3% lower in the relaxation-time approximation.", "Our own correction for the longest sound waves, which phono3py's mesh samples poorly, gives 5% of the conductivity.", "A separate calculation of its harmonic spectrum, by frozen waves, found no imaginary mode at its own wavevectors.", "The remaining notes are on the crystal's structure and ground state.", "Without a U, the gap in r²SCAN of a compound with moments on an open d shell can be several times too narrow."]}, "run_times": {"this_property": ["Drawing of randomly displaced supercells: 2 s on 4 vCPUs (AMD EPYC).", "r²SCAN single point, 100 runs (spin-polarised): from 14 s (30 atoms, 18 k-points) to 2.4 min (50 atoms, 12 k-points) on 16 vCPUs, summing to 91 min.", "PBEsol+U single point, 14 runs (10 atoms, spin-polarised): from 4 s (98 k-points) to 55 s (400 k-points) on 4 vCPUs, summing to 5.0 min.", "PBEsol+U search for the lowest filling of the orbitals, 2 runs (10 atoms, 3×3×3 k-mesh, spin-polarised, light settings): 3 to 13 s each on 4 vCPUs.", "PBEsol+U relaxation (10 atoms, 162 k-points, spin-polarised, 6 steps): 35 s on 16 vCPUs (AMD EPYC).", "PBEsol+U single point with band energies (10 atoms, 7×7×7 k-mesh, bands at 175 k-points, spin-polarised): 26 s on 16 vCPUs (AMD EPYC).", "PBEsol+U single point with band energies, 2 runs (10 atoms, 7×7×7 k-mesh, spin-polarised): 50 s (bands at 15 k-points) and 59 s (bands at 52 k-points) on 4 vCPUs (Intel Xeon).", "PBEsol+U DFPT permittivity and Born charges with their ground state (10 atoms, 7×7×7 k-mesh, 8×8×8 k-mesh for the field's response in a reduced basis, spin-polarised): 2.2 min on 16 vCPUs (AMD EPYC).", "phono3py and FourPhonon, phonon Boltzmann transport with three-phonon scattering and randomly sampled four-phonon processes, after a fit of force constants to given forces (10 atoms, 1,215 three-phonon q-points): 3.7 min on 16 vCPUs (AMD EPYC).", "Together these used 27 vCPU-hours."]}}